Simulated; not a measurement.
{"formula": "Mg9Ge5", "space_group": "R-3", "property": "relaxed structure and formation energy", "method": {"name": "r²SCAN", "program": "dft", "known_error": "On alloys and other crystals with few anions or none in our tests, it missed measured formation enthalpies by 0.05 eV per atom and volumes by 1.5% on average. Its competing phases and elements may have used any of our builds. Put on one zero, their energies agreed within 0.13 meV per atom in nine of ten, but about one magnetic run in fifty ended in another state."}, "notes": ["A learned potential took the relaxation's first steps, and DFT finished it. No distortion of lower symmetry was looked for, except any that an order of spins or orbitals brings, so the crystal may be unstable against one.", "The hull is built from a list of measured and predicted phases of these elements, in the same method. Most of those were relaxed by a learned potential and then loosely by DFT, which in a few left the potential's cell as it was.", "A label such as Mg1 counts that element's sites, in the structure's order.", "The formation energy is relative to hcp Mg and diamond Ge."], "caution": "Some of these results are doubtful; see the notes after them.", "structure": {"cell": {"a": 12.447, "c": 12.516}, "sites": [["Mg", "18f", 0.0755, 0.224, 0.252], ["Mg", "18f", 0.0731, 0.2357, 0.5815], ["Mg", "18f", 0.0762, 0.2349, 0.9161], ["Ge", "6c", 0, 0, 0.1429], ["Ge", "6c", 0, 0, 0.3608], ["Ge", "18f", 0.0012, 0.3373, 0.7498]], "relaxed_in": "r²SCAN", "before_relaxation": {"source": "a guess, made by putting other elements into another crystal's structure, and relaxing or resizing it with learned potentials", "space_group": "R-3", "cell": {"a": 12.418, "c": 12.52}, "sites": [["Mg", "18f", 0.0741, 0.2229, 0.2529], ["Mg", "18f", 0.074, 0.2368, 0.5806], ["Mg", "18f", 0.0763, 0.2355, 0.9161], ["Ge", "6c", 0, 0, 0.1434], ["Ge", "6c", 0, 0, 0.3634], ["Ge", "18f", 0.0016, 0.3367, 0.7496]]}}, "values": {"formation_energy_eV_per_atom": -0.271, "energy_above_hull_meV_per_atom": 68, "cohesive_energy_eV_per_atom": 2.76, "band_gap_eV": 0.32, "gap_is_direct": false, "least_direct_gap_eV": 0.63, "density_g_per_cm3": 3.45, "volume_Å3_per_atom": 19.99, "magnetic_order": "none", "dimensions_of_bonding": 3, "is_polar": false, "nearest_neighbours_Å": {"Mg–Ge": 2.69}, "neighbours": {"Mg1": "5 Ge (2 at 2.81, 1 at 2.83 and 2 at 2.88 Å) and 8 Mg at 3.22 to 3.36 Å", "Mg2": "4 Ge at 2.70 to 2.82 Å and 8 Mg at 3.18 to 3.36 Å", "Mg3": "4 Ge (1 at 2.69, 2 at 2.79 and 1 at 2.83 Å) and 8 Mg at 3.14 to 3.34 Å", "Ge1": "6 Mg (3 at 2.69 and 3 at 2.81 Å) and 1 Ge at 2.73 Å", "Ge2": "6 Mg (3 at 2.70 and 3 at 2.81 Å) and 1 Ge at 2.73 Å", "Ge3": "9 Mg at 2.78 to 2.88 Å [tricapped trigonal prism]"}, "lowest_mixture_of_other_formulas": [{"formula": "Mg2Ge", "space_group": "Fm-3m", "share_of_atoms": 0.964, "formation_energy_eV_per_atom": -0.351, "structure_is_from": "the Materials Project"}, {"formula": "Ge", "share_of_atoms": 0.036}], "energy_above_that_mixture_meV_per_atom": 68}, "notes_on_the_results": {"notes": ["With a gap as narrow as this crystal's, r²SCAN can put the wrong valley lowest, as it does in Ge.", "Another structure of this formula, one built by analogy in space group P6_3/m, lies 3 meV per atom above the crystal, which counts as a tie, and has nearly the same volume.", "The relaxed crystal is itself among the listed phases, one built by analogy with a form of Mg₉Sn₅.", "No moments survive from a start with parallel spins.", "The band gap is indirect, from Γ to the zone-boundary point k = (0.5, 0.5, 0). The least direct gap lies at the zone-boundary point k = (0.5, 0.5, 0). Here k is in the reciprocal axes of the conventional cell.", "In r²SCAN, a gap as narrow as this crystal's is often half the real one, or less."]}, "run_times": {"relaxation_and_ground_state": ["The learned potential PET-MAD, first guess at the structure, which DFT may not use (28 atoms): 14 s on 4 vCPUs (AMD EPYC).", "r²SCAN single point, 2 runs (28 atoms): 8 s (3×3×3 k-mesh, spin-polarised) and 10 s (81 k-points) on 16 vCPUs (AMD EPYC).", "r²SCAN relaxation (28 atoms, 54 k-points, 4 steps): 15 s on 16 vCPUs (AMD EPYC).", "r²SCAN single point with band energies, 2 runs (28 atoms, 54 k-points): 19 s (bands at 63 k-points) and 20 s (bands at 25 k-points) on 16 vCPUs (AMD EPYC).", "Together these used 20 vCPU-minutes."]}}